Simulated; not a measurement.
{"material": "amorphous SiO₂/largely crystalline HfO₂ with an oxide layer of 50% P and 50% Yb, at 3.6×10¹⁴ cations/cm²", "family": "thinner and thicker dipole layers between amorphous silica and largely crystalline hafnia", "design": {"dopant": "P", "codopant": "Yb", "share": 50, "cations": 4}, "added_cations_1e14_per_cm2": {"P": 1.81, "Yb": 1.81}, "method": "Learned potentials made this structure. NEP89 quenched the two films, and PET-MAD relaxed them, and then, with every mass set to 25 u, melted the middle of the stack at 5000 K, held it at 3200 K for 4.5 ps, cooled it to 1400 K in 9 ps and then to 100 K, and relaxed it. r²SCAN in VASP at 420 eV (PAW, Γ point, dipole correction) then relaxed it for up to 12 steps, towards 0.12 eV/Å. Atoms tagged 0 stayed where the potentials put them, and those tagged 2 moved as one body. A threshold shift is the vacuum step of a blank, which is the same stack with a layer of HfO₂, less this stack's. The learned potential is poor for open 4f shells, so it melted Lu in place of Yb, and only the DFT relaxation tells the two apart. There Yb is trivalent, with its 4f electrons held in the core, so their levels are left out of the gap. In trials with P alone, at eight cations a cell, no chain of bonds joined the silica to the hafnia in 3 of 16 cells. The shift of such a cell is that of two separate faces with the oxide between them, and not of a bonded gate stack. Our DFT code has no PAW file of Eu, Gd or Yb with 4f in the core, so VASP calculated these cells. The undoped ones are our DFT code's. The blank's layer has as many cations as this one. What HSE06 adds to the blank is taken from a blank with eight. No cell was tested for whether bonds still join the silica to the hafnia.", "check_against_measurements": "At this dose the method failed its check. With La, Al and Y, mean shifts from the blank were 0.165 V off, where predicting no shift gives 0.166, though the three came out in the measured order. From the stack with no layer, which wasn't the check's zero, they were 0.05 V off. The measured values were interpolated or scaled from other doses, and the other elements and quantities are unchecked at this one. No measured shift was compared for P. No measured shift was compared for Yb.", "limits": "There is no silicon channel, gate metal or fixed charge, and the layer was put at the interface by hand. The potentials have no explicit long-range electrostatics. PET-MAD's energies favour large dipoles more than r²SCAN's do, so it probably exaggerates differences between layers. The slab's free faces can set its gap. The melt's height is fixed by an assumed volume for each oxide, which the added thickness mostly repeats.", "note": "This is one small glass. Its step scatters from glass to glass by 0.6 to 1.2 V, depending on the layer, so only the mean of many is a prediction. A state's shares are of its weight inside VASP's PAW spheres, and another division would give other shares.", "zero_of_the_shifts": "The blank only adds HfO₂ to HfO₂, which should shift nothing, yet its vacuum step lies 0.21 ± 0.05 V from that of the stack with no layer, for an unknown cause. So the zero of these shifts is unsure by about that much, and those from the blank were mostly more negative than the measured ones. This layer's mean shift is negative from the blank and positive from the stack with no layer, so the calculation doesn't show which way it moves a threshold.", "threshold_shift_of_all_cells_V": {"mean": -0.205, "standard_error": 0.078, "cells": 126, "mean_from_the_stack_with_no_layer": 0.014}, "r2SCAN": {"vacuum_step_hafnia_less_silica_eV": -2.603, "slab_gap_eV": 3.693, "highest_filled_state_shares": {"Si": 0.0, "O": 0.91, "Hf": 0.02, "Yb": 0.07, "P": 0.0}, "lowest_empty_state_shares": {"Si": 0.0, "O": 0.14, "Hf": 0.86, "Yb": 0.0, "P": 0.0}, "threshold_shift_V": 0.195, "largest_force_left_eV_per_angstrom": 0.31, "dopants": {"P": {"effective_coordination_number": 3.94, "oxygen_bond_angstrom": 1.533, "share_of_its_oxygens_on_Si": 0.38, "share_of_its_oxygens_on_Hf": 0.5}, "Yb": {"effective_coordination_number": 4.87, "oxygen_bond_angstrom": 2.163, "share_of_its_oxygens_on_Si": 0.3, "share_of_its_oxygens_on_Hf": 0.6}}, "Si_O_Si_bridges": 42, "oxygens_on_one_Si": 12, "O_O_bonds": 0}, "structure_from_the_learned_potentials": {"cell_angstrom": [10.5, 10.5, 28.0], "elements": "Si O O O O O Si O O O O O Si Si O Si O O O Si O O O Si O Si Si Si O O Si Si O Si Si Si O O O Si Si O Si O O Si O O O O O Si O Si O O O O Si O Si O Si O O O O O O O O O O O O O O O Hf Hf O O O O O Hf Hf Hf Hf O O O O O O O Hf O Hf Hf O Hf O Hf Hf O O O O O Hf O O O O O O Hf O O O Hf O O Hf Hf O Hf O O Hf O Hf Hf O Hf O O O O O O Hf Hf O O O O Yb O O O Yb P O P", "tags": "110111110011111110000100100001110110001000001000001010101010001011100111111222121221212111212211212222212221112112122112121111122212212211122211111111111111", "positions_angstrom": [[9.55, 1.39, 11.717], [0.35, 4.817, 12.441], [5.498, 1.942, 7.792], [5.237, 8.17, 12.107], [8.066, 2.095, 11.677], [3.611, 7.424, 10.202], [2.411, 6.639, 9.44], [8.772, 5.287, 14.488], [8.62, 5.064, 6.692], [3.021, 6.167, 7.998], [4.22, 1.292, 12.549], [7.795, 4.653, 11.444], [5.176, 7.596, 10.546], [7.012, 3.307, 11.877], [2.737, 3.335, 11.614], [5.652, 3.414, 14.642], [6.725, 3.437, 13.462], [2.45, 4.68, 5.789], [6.457, 4.384, 8.021], [3.416, 8.642, 6.253], [3.221, 0.674, 7.432], [8.253, 5.942, 9.223], [1.993, 8.897, 7.049], [6.089, 3.212, 6.969], [6.102, 4.469, 15.788], [8.752, 9.887, 7.314], [2.376, 6.126, 6.483], [6.188, 8.374, 7.804], [5.011, 3.895, 5.966], [3.812, 1.64, 9.91], [1.88, 4.712, 11.786], [4.068, 2.359, 11.374], [9.232, 0.253, 6.014], [7.629, 6.09, 10.725], [10.306, 5.06, 13.982], [0.744, 7.982, 7.575], [3.233, 3.182, 7.784], [9.786, 8.64, 7.486], [1.134, 7.596, 9.111], [7.53, 5.58, 7.808], [8.826, 3.444, 6.593], [0.48, 1.343, 7.632], [0.002, 1.269, 6.072], [3.533, 9.895, 5.222], [1.857, 5.424, 10.338], [3.462, 3.5, 6.185], [7.404, 2.807, 6.122], [4.726, 8.61, 7.186], [8.807, 0.345, 8.633], [3.287, 2.171, 5.278], [4.176, 3.859, 14.155], [3.953, 1.818, 8.333], [9.389, 10.287, 11.863], [2.821, 0.724, 5.825], [0.008, 1.899, 12.958], [9.991, 2.781, 5.665], [5.532, 3.135, 11.19], [9.069, 2.975, 8.135], [3.576, 5.367, 14.125], [6.768, 6.92, 7.386], [9.789, 1.638, 8.692], [0.836, 6.633, 6.645], [0.082, 2.188, 14.59], [7.237, 9.408, 7.14], [7.001, 10.232, 13.316], [10.227, 1.788, 10.253], [5.989, 6.216, 10.572], [3.229, 7.18, 5.572], [1.272, 0.677, 5.311], [8.202, 7.376, 11.52], [5.737, 1.955, 15.33], [5.941, 8.529, 9.431], [0.715, 5.05, 17.973], [8.995, 5.47, 19.164], [8.895, 1.869, 19.152], [10.115, 5.357, 22.728], [2.058, 5.363, 22.768], [7.626, 3.615, 20.96], [2.369, 1.654, 17.167], [0.91, 0.107, 22.348], [1.288, 8.479, 15.742], [10.152, 3.607, 20.771], [2.059, 8.856, 22.768], [4.608, 8.777, 14.425], [4.859, 5.369, 22.709], [10.204, 0.331, 18.651], [3.49, 8.862, 21.233], [9.844, 3.644, 18.608], [2.608, 5.531, 17.407], [4.048, 7.162, 17.184], [4.861, 1.868, 22.711], [3.755, 9.017, 19.054], [10.152, 7.109, 20.772], [4.901, 7.114, 20.751], [0.734, 2.176, 18.239], [6.129, 1.973, 18.296], [8.743, 5.365, 21.256], [3.781, 0.121, 16.884], [8.742, 1.865, 21.255], [0.91, 7.11, 22.35], [7.628, 7.117, 20.96], [6.151, 0.117, 22.343], [4.86, 8.866, 22.707], [2.751, 8.828, 17.273], [0.911, 3.608, 22.35], [2.372, 0.109, 20.95], [4.9, 3.612, 20.755], [2.766, 5.646, 15.459], [8.526, 3.786, 17.111], [3.714, 5.403, 19.13], [6.152, 3.616, 22.343], [1.456, 10.277, 17.918], [6.372, 8.831, 18.925], [7.3, 5.366, 22.772], [3.674, 1.713, 19.084], [2.374, 3.612, 20.953], [10.115, 8.865, 22.727], [8.327, 8.932, 12.837], [6.163, 5.098, 18.498], [2.061, 1.858, 22.767], [7.021, 7.074, 17.069], [6.152, 7.116, 22.34], [0.413, 3.808, 14.789], [4.875, 6.342, 13.902], [5.396, 6.933, 18.637], [7.746, 5.371, 16.197], [1.364, 1.574, 15.452], [3.491, 1.861, 21.236], [7.302, 1.868, 22.778], [7.624, 0.118, 20.961], [4.928, 3.524, 18.646], [7.299, 8.868, 22.773], [3.49, 5.364, 21.235], [5.125, 0.133, 18.525], [2.371, 7.112, 20.948], [8.742, 8.867, 21.254], [9.246, 8.757, 19.015], [0.444, 6.518, 14.507], [3.345, 3.543, 17.269], [4.899, 0.115, 20.754], [10.119, 1.858, 22.724], [10.15, 0.105, 20.768], [10.29, 6.938, 18.666], [7.725, 8.917, 17.45], [1.647, 7.353, 18.19], [9.681, 7.319, 16.611], [6.888, 7.675, 13.988], [6.433, 10.271, 16.845], [7.631, 1.669, 16.577], [9.005, 10.496, 17.147], [9.149, 1.842, 15.187], [9.573, 8.62, 14.486], [5.211, 0.314, 14.046], [0.02, 7.771, 15.316], [2.724, 5.644, 12.805], [5.421, 7.764, 13.641]]}, "structure_after_r2SCAN": {"cell_angstrom": [10.5, 10.5, 28.0], "elements": "Si O O O O O Si O O O O O Si Si O Si O O O Si O O O Si O Si Si Si O O Si Si O Si Si Si O O O Si Si O Si O O Si O O O O O Si O Si O O O O Si O Si O Si O O O O O O O O O O O O O O O Hf Hf O O O O O Hf Hf Hf Hf O O O O O O O Hf O Hf Hf O Hf O Hf Hf O O O O O Hf O O O O O O Hf O O O Hf O O Hf Hf O Hf O O Hf O Hf Hf O Hf O O O O O O Hf Hf O O O O Yb O O O Yb P O P", "tags": "110111110011111110000100100001110110001000001000001010101010001011100111111222121221212111212211212222212221112112122112121111122212212211122211111111111111", "positions_angstrom": [[9.766, 1.356, 11.647], [0.474, 4.625, 12.285], [5.498, 1.942, 7.792], [5.268, 8.155, 12.093], [8.312, 2.116, 11.732], [3.613, 7.376, 10.218], [2.409, 6.62, 9.423], [9.028, 5.07, 14.494], [8.62, 5.064, 6.692], [3.021, 6.167, 7.998], [4.32, 1.163, 12.53], [7.875, 4.648, 11.409], [5.181, 7.563, 10.522], [7.189, 3.266, 11.875], [2.891, 3.228, 11.521], [5.796, 3.256, 14.539], [6.962, 3.456, 13.474], [2.45, 4.68, 5.789], [6.457, 4.384, 8.021], [3.416, 8.642, 6.253], [3.221, 0.674, 7.432], [8.281, 5.94, 9.2], [1.993, 8.897, 7.049], [6.089, 3.212, 6.969], [6.217, 4.158, 15.848], [8.752, 9.887, 7.314], [2.376, 6.126, 6.483], [6.188, 8.374, 7.804], [5.011, 3.895, 5.966], [3.932, 1.55, 9.9], [1.988, 4.571, 11.613], [4.215, 2.239, 11.358], [9.232, 0.253, 6.014], [7.661, 6.076, 10.692], [10.508, 4.891, 13.841], [0.744, 7.982, 7.575], [3.233, 3.182, 7.784], [9.786, 8.64, 7.486], [1.139, 7.593, 9.12], [7.53, 5.58, 7.808], [8.826, 3.444, 6.593], [0.48, 1.343, 7.632], [0.002, 1.269, 6.072], [3.533, 9.895, 5.222], [1.88, 5.314, 10.196], [3.462, 3.5, 6.185], [7.404, 2.807, 6.122], [4.726, 8.61, 7.186], [8.807, 0.345, 8.633], [3.287, 2.171, 5.278], [4.365, 3.723, 13.958], [3.953, 1.818, 8.333], [9.502, 10.268, 11.786], [2.821, 0.724, 5.825], [0.442, 1.811, 12.693], [9.991, 2.781, 5.665], [5.704, 2.991, 11.237], [9.069, 2.975, 8.135], [3.772, 5.226, 13.832], [6.768, 6.92, 7.386], [9.789, 1.638, 8.692], [0.836, 6.633, 6.645], [0.594, 2.051, 14.304], [7.237, 9.408, 7.14], [7.128, 10.206, 13.33], [10.349, 1.784, 10.184], [6.014, 6.19, 10.577], [3.229, 7.18, 5.572], [1.272, 0.677, 5.311], [8.242, 7.378, 11.452], [5.911, 1.772, 15.128], [5.945, 8.512, 9.434], [1.232, 4.837, 17.631], [9.485, 5.247, 18.604], [9.473, 1.606, 18.694], [10.68, 5.127, 22.198], [2.623, 5.133, 22.237], [8.191, 3.385, 20.429], [2.912, 1.436, 16.761], [1.475, -0.122, 21.818], [1.652, 8.373, 15.226], [10.717, 3.377, 20.24], [2.624, 8.627, 22.237], [4.628, 8.483, 14.437], [5.425, 5.139, 22.179], [10.76, 0.081, 18.14], [4.055, 8.632, 20.702], [10.351, 3.372, 18.118], [3.089, 5.307, 17.043], [4.549, 6.884, 16.714], [5.426, 1.638, 22.18], [4.327, 8.746, 18.471], [10.717, 6.879, 20.241], [5.466, 6.884, 20.22], [1.249, 1.933, 17.749], [6.67, 1.727, 17.882], [9.308, 5.135, 20.725], [4.287, -0.101, 16.34], [9.308, 1.635, 20.724], [1.475, 6.88, 21.819], [8.193, 6.887, 20.429], [6.716, -0.113, 21.812], [5.425, 8.636, 22.176], [3.289, 8.565, 16.606], [1.477, 3.379, 21.819], [2.937, -0.121, 20.419], [5.465, 3.382, 20.224], [2.949, 5.584, 15.134], [8.89, 3.387, 16.783], [4.321, 5.176, 18.652], [6.718, 3.386, 21.812], [2.022, 10.032, 17.411], [6.922, 8.663, 18.515], [7.865, 5.137, 22.242], [4.222, 1.491, 18.568], [2.94, 3.382, 20.422], [10.68, 8.635, 22.196], [8.428, 8.928, 12.72], [6.778, 4.955, 18.128], [2.627, 1.628, 22.237], [7.433, 6.909, 16.683], [6.718, 6.887, 21.809], [0.767, 3.683, 14.613], [5.122, 6.141, 13.66], [5.888, 6.814, 18.166], [7.959, 5.026, 16.2], [1.947, 1.456, 15.032], [4.056, 1.632, 20.705], [7.868, 1.638, 22.247], [8.189, -0.112, 20.43], [5.521, 3.338, 18.07], [7.865, 8.638, 22.243], [4.056, 5.134, 20.704], [5.643, -0.106, 18.033], [2.937, 6.882, 20.417], [9.307, 8.638, 20.723], [9.772, 8.546, 18.573], [0.636, 6.406, 14.142], [3.803, 3.342, 16.857], [5.464, -0.115, 20.223], [10.685, 1.629, 22.193], [10.716, -0.125, 20.238], [10.831, 6.711, 18.178], [8.253, 8.698, 17.028], [2.155, 7.171, 17.634], [10.118, 7.279, 16.29], [6.994, 7.654, 13.887], [6.897, 10.006, 16.392], [8.056, 1.392, 16.081], [9.468, 10.282, 16.719], [9.696, 1.585, 14.886], [9.804, 8.525, 14.208], [5.245, 0.101, 14.025], [0.342, 7.688, 14.933], [2.901, 5.542, 12.545], [5.536, 7.613, 13.556]]}, "run_times": ["melt and quench of 2 cells with the learned potential PET-MAD, 64 runs (156 atoms): 1,892 to 5,159 s each on 4 vCPUs (AMD EPYC, Intel Xeon).", "r²SCAN relaxation in VASP, 128 runs (156 atoms): 728 to 9,802 s each on 16 vCPUs (AMD EPYC, Intel Xeon).", "HSE06 single point in VASP, 4 runs (156 atoms): 1,035 to 1,265 s each on 16 vCPUs (AMD EPYC, Intel Xeon)."]}